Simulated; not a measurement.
{"formula": "GaRh2O6", "space_group": "P4_2/mnm", "property": "plasma frequency and Fermi velocity", "method": {"name": "r²SCAN", "program": "The DFT code and BoltzTraP2 26.3.1", "known_error": "In our tests on 28 metals, its plasma frequencies missed the measured ones by 13% in the median and were mostly too high, most of all in the magnets Fe and FeSn, at 1.7 and 2.6 times the measured."}, "notes": ["BoltzTraP2 interpolated the bands from 702 irreducible k-points. The sums over the Fermi surface are at 300 K, without spin–orbit coupling, averaged over magnetic domains. The plasma frequency is Drude's, unscreened. All electrons are taken to have one mean free path λ, which isn't calculated. Correlations that make electrons heavier are left out.", "These are the figures of the magnetic order that is given, and can change much with that order.", "The remaining notes are on the crystal's structure and ground state.", "Without a U, r²SCAN can turn an insulating oxide or halide with moments into a metal.", "r²SCAN can give a metal moments that are too large, or that the real one lacks, and can choose the wrong order."], "caution": "Some of these results are doubtful; see the notes after them.", "values": {"plasma_frequency_eV": 0.78, "rms_fermi_velocity_1e5_m_per_s": 1.16, "resistivity_times_mean_free_path_1e-16_ohm_m2": 98.7, "lowest_plasma_frequency_eV": 0.75, "highest_plasma_frequency_eV": 0.86, "resistivity_times_mean_free_path_along_best_axis_1e-16_ohm_m2": 80.7, "resistivity_times_mean_free_path_along_worst_axis_1e-16_ohm_m2": 111}, "structure": {"cell": {"a": 4.483, "c": 9.175}, "sites": [["Ga", "2a", 0, 0, 0], ["Rh", "4e", 0, 0, 0.3322], ["O", "4f", 0.3071, 0.3071, 0], ["O", "8j", 0.3047, 0.3047, 0.3343]], "relaxed_in": "r²SCAN", "starting_structure": "a calculated one from the Alexandria database"}, "ground_state": {"method": "r²SCAN", "program": "dft", "energy_above_hull_meV_per_atom": 54, "magnetic_order": "antiferromagnetic"}, "notes_on_the_results": {"notes": ["The plasma frequency is 0.75 eV in the ab plane and 0.86 along c, with a root mean square of 0.78. On their own k-mesh, these sums have 0.18 states per eV and atom at the Fermi level.", "The resistivity times λ is 111 × 10⁻¹⁶ Ω m² in the ab plane and 80.7 along c, with a harmonic mean of 98.7.", "In this method it has few carriers, whose number rests on a slight overlap of the bands, so these figures are only rough.", "The remaining notes are on the crystal's structure and ground state.", "The ground state leaves out spin–orbit coupling, which is strong on Rh, and can change or remove the moments, and with them the order and any gap."]}, "run_times": {"this_property": ["r²SCAN single point with band energies, 9 runs (36 atoms, 256 k-points, spin-polarised): from 46 s (bands at 50 k-points) to 3.3 min (bands at 320 k-points) on 16 vCPUs, summing to 18 min.", "BoltzTraP2, band interpolation and Boltzmann transport, 4 runs (36 atoms, 20 bands): from 5 s (50 irreducible k-points) to 7 s (702 irreducible k-points) on 4 vCPUs (Intel Xeon), summing to 23 s.", "Together these used 4.9 vCPU-hours."]}}